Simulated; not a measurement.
{"formula": "Ba2CoRuO6", "space_group": "C2/m", "property": "altermagnetism and spin splitting", "method": {"name": "r²SCAN+U (U = 2.3 eV on Co)", "program": "dft", "known_error": "Its classing of a given order agreed with a second analysis for all 137 antiferromagnets in our tests, so it is as sure as the calculated order and structure."}, "notes": ["These values belong to the calculated collinear order, which may well not be the real one, and another order would have others.", "The remaining notes are on the crystal's structure and ground state.", "r²SCAN+U can choose the wrong magnetic order, or give one to a crystal that really has none.", "With a U, an order of the d orbitals can distort a crystal far more than it really does."], "caution": "The crystal's structure or ground state is in some doubt; see the notes after the results.", "structure": {"cell": {"a": 9.806, "b": 5.789, "c": 10.046, "beta": 110.58}, "sites": [["Ba", "4i", 0.1262, 0, 0.3892], ["Ba", "4i", 0.2915, 0, 0.8604], ["Co", "2a", 0, 0, 0], ["Co", "2d", 0, 0.5, 0.5], ["Ru", "4i", 0.4041, 0, 0.2301], ["O", "4i", 0.1944, 0, 0.1229], ["O", "4i", 0.3969, 0, 0.6305], ["O", "8j", 0.0536, 0.2588, 0.88], ["O", "8j", 0.1218, 0.2772, 0.6292]], "relaxed_in": "r²SCAN+U (U = 2.3 eV on Co)", "starting_structure": "a guess, made by putting other elements into another crystal's structure, and relaxing or resizing it with learned potentials"}, "values": {"is_altermagnet": false, "largest_spin_moment_within_a_sphere_μB": 2.87}, "ground_state": {"method": "r²SCAN+U", "program": "dft", "energy_above_hull_meV_per_atom": 0, "magnetic_order": "antiferromagnetic", "kind_of_order_is_decided_in_this_method": false}, "notes_on_the_results": {"notes": ["In the calculated order, spins are opposed in all of the Co1–Ru pairs at 3.82 Å and in none at 4.02 Å. An element's sites are numbered as they come in the structure. The real crystal's pattern can be another.", "It isn't an altermagnet, since a translation takes one spin's atoms to the other's, which makes the two spins' bands the same at every k-point. None of the orders that were searched is one.", "The remaining notes are on the crystal's structure and ground state.", "The crystal's relaxation began in space group R-3m with 20 atoms in the primitive cell, and didn't keep that symmetry.", "The magnetic order is undecided, since the states that were compared may fill their orbitals differently.", "Against the structure on which the magnetic orders were first compared, the lowest one's relaxation strains the crystal by up to 2.3% and shifts atoms by up to 0.18 Å.", "The crystal has moments on Ru, which has no U, and in our tests on such compounds the gap in r²SCAN+U was typically a third of HSE06's.", "The ground state leaves out spin–orbit coupling, which is strong on Ru, and can change or remove the moments, and with them the order and any gap."]}}